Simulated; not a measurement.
{"film": "amorphous InGaZnO₄ of low density (4.75 g/cm³)", "defect": "one added H", "method": "Plane-wave PAW DFT in VASP 6.6.1, with the potentials In_d, Ga_d_GW, Zn, O and H, at 450 eV, in a periodic amorphous cell of about 72 metal atoms, made self-consistent at the one k-point (¼, ¼, ¼). Each run begins with a rough one in PBEsol, which in a charged cell gives a BRMIX warning, as it starts from neutral atoms. Every run is a single point at a structure that r²SCAN relaxed in our DFT code, in a cell that a learned potential had quenched. A defect's structure is a minimum from a search about one site. It needn't be the lowest there, nor its charge the stable one. The cell has one defect for about 100 O, and a uniform background cancels any charge. Its O are matched to the perfect film's by the least movement, which also names any vacant site, and a distance from the defect is from the nearest of that site and its H. r²SCAN and LAK are meta-GGAs, and HSE06 is a screened hybrid. A shift is a core electron's binding energy, as XPS sees it, less its element's mean in the perfect cell. An initial-state shift has no hole, and is that of the depth of r²SCAN's 1s level, for the metals too. A shift with the hole comes from the cost in total energy of taking an electron from one atom's O 1s, In 3d, Ga 2p or Zn 2p shell and out of the cell, while the valence electrons relax, without spin, and the atoms and the other core electrons are held. That cost less the 1s level's depth is set against its mean over eight O, or two atoms of that metal, drawn at random from the perfect cell, and the difference is added to the initial-state shift. A defect's cell is aligned with the perfect one on the levels of the half of the atoms that lie furthest from the defect. The atoms described are any hydroxyl's O, the nearest metal to any H on metal and, where electrons are trapped, the nearby metal or pair of metals whose spheres gain most s electrons in r²SCAN. Beside an H, those must also match the metals that hold the electrons in our DFT code. If that leaves no O or no metal, the most changed one is added, which is that within 4 Å whose 1s level the defect moves most, up or down. In, Ga and Zn count as bonded to O within 2.65, 2.35 and 2.5 Å, and to H within 2.45, 2.2 and 2.25, and H to O within 1.3.", "film's_making": "The film is modelled by 8 cubic, periodic and stoichiometric cells of 168 atoms, with no surface and no hydrogen of their own. A learned potential cooled each from a melt, at 10 K/ps from 1,900 to 700 K, in a swollen box that it then released, which left it less dense, with wider voids. r²SCAN relaxed the cells to zero pressure, though a cube keeps a shear stress of about 1 GPa, and aged them: it put a vacancy (neutral, and +2) or a proton at each O, or a hydride beside each metal atom, relaxed, undid that and relaxed again, and kept any form that was over 0.04 eV lower with no O–O or metal–metal bond. A wider search can still find lower ones. A sputtered or ALD film isn't made so, and its structure may differ.", "known_errors": "An initial-state shift can have the wrong sign beside a defect: in our first 450 or so defects, r²SCAN's hole added 0.4 to 1.0 eV at a hydroxyl, and took 0.3 to 1.0 eV from a metal with trapped electrons, 0.2 ± 0.1 from a hydride's metal and 0.1 ± 0.2 from an O beside a vacancy. Beside a charged defect that was alone, with no free carriers, the shifts would be roughly 0.2 eV higher for each positive charge and lower for each negative one, which can be 100% of them, and that isn't added. The few drawn atoms leave the zero of the shifts with a hole unsure by about 0.04 eV, or 8% of a shift of 0.5 eV. In five defects' cells, a cutoff of 600 eV or four k-points moved r²SCAN's shifts by at most 0.01 eV, or 2% of their mean size. Between gases, such shifts were within about 5% of those of PySCF with all electrons, though each metal had only two or three gases. No larger cell was tried, and no second code has repeated a film.", "lab_check": "Against hydroxyls' measured O 1s shifts in eight crystalline hydroxides and oxyhydroxides, r²SCAN's were 14% (0.16 eV) off on average, mostly too small, which passes our bar of 25%. LAK's and HSE06's were 12% off. In amorphous InGaZnO₄, ZnGa₂O₄ and ZnAl₂O₄, seven separations of O 1s from a metal's line, less the same in that metal's own oxide, were 92% (0.23 eV) off in r²SCAN, which misses that bar, though the sources themselves scatter by 0.1 to 0.3 eV. The shifts of metal–metal bonds in GaSe and InSe had the right sign and were 33% too small, but are too few for a test. No shift at a vacancy or a hydride was checked.", "series": "XPS shifts: added H atoms in amorphous InGaZnO₄ of low density (4.75 g/cm³)", "cell": {"name": "cell 8, site 114", "atoms_with_no_defect": "In24 Ga24 Zn24 O96", "side_Å": 13.98, "film's_density_g/cm³": 4.75}, "charge": "+1", "hydrogen_is": "a hydroxyl", "atoms_within_4_Å_of_the_defect_or_described_below,_by_their_numbers_in_this_cell,_xyz_in_Å": "H 168: 0.00 0.00 0.00; O 147: -0.73 0.03 -0.68; O 93: 1.21 0.22 1.14; In 17: -0.36 -2.13 -1.32; In 10: 0.81 2.26 0.83; O 80: 0.24 -2.43 0.74; Zn 71: 0.00 -0.80 2.44; In 7: 0.32 0.96 -2.45; In 22: -2.47 0.97 0.25; O 150: -1.18 2.32 1.31; O 138: -2.01 -0.07 2.12; O 98: 0.87 -1.05 -2.59; O 156: 1.26 2.37 -1.24; Ga 27: 3.03 -0.03 1.42; Ga 32: -1.44 1.52 2.96; Ga 45: 1.98 -3.07 0.71; O 121: -1.37 2.20 -2.71; O 114: 3.28 -1.73 0.63; O 95: 0.04 0.83 3.70; O 160: -3.78 -0.46 -0.33; O 118: -2.36 -2.53 -1.69", "atoms": [{"line": "O 1s of atom 147", "is": "a hydroxyl's O", "neighbours_(and_how_many_O_each_metal_has)": "In at 2.18 Å (5 O), In at 2.26 Å (5 O), In at 2.28 Å (5 O); H at 0.999 Å", "from_the_defect_Å": 1.0, "in_the_perfect_film": "In at 2.07 Å (5 O), In at 2.12 Å (5 O), In at 2.16 Å (5 O)", "moved_from_there_Å": 0.17, "initial-state_shift_in_r²SCAN_eV": 1.2, "of_which_the_change_from_the_perfect_film_eV": 1.62, "shift_with_the_hole_eV": {"r²SCAN": 1.7, "LAK": 1.84, "HSE06": 1.74}}, {"line": "In 3d of atom 7", "is": "the most changed metal within 4 Å", "neighbours": "O at 2.07, 2.09, 2.09, 2.11 and 2.26 Å; nearest metal Ga at 3.34 Å", "from_the_defect_Å": 2.65, "in_the_perfect_film": "O at 2.09, 2.10, 2.11, 2.12 and 2.12 Å; nearest metal In at 3.21 Å", "moved_from_there_Å": 0.09, "initial-state_shift_in_r²SCAN_eV": 0.14, "of_which_the_change_from_the_perfect_film_eV": 0.57, "shift_with_the_hole_eV": {"r²SCAN": 0.2, "LAK": 0.2, "HSE06": 0.21}}], "other_atoms_within_4_Å": {"columns": "the atom (and its neighbours), its distance from the defect in Å, its initial-state shift in r²SCAN, and the change in that from the perfect film, in eV", "rows": ["O 93 (InGaZn) 1.68 0.38 0.62", "In 17 (5 O) 2.53 0.24 0.35", "In 10 (4 O) 2.54 0.03 0.41", "O 80 (In2GaZn) 2.56 0.59 0.10", "Zn 71 (5 O) 2.57 0.31 0.34", "In 22 (5 O) 2.66 0.41 0.55", "O 150 (In2Ga) 2.92 0.23 0.34", "O 138 (In2GaZn) 2.92 0.22 0.25", "O 98 (In2Zn) 2.93 0.27 0.46", "O 156 (In2Ga) 2.95 0.31 0.28", "Ga 27 (4 O) 3.34 0.25 0.32", "Ga 32 (4 O) 3.63 -0.10 0.24", "Ga 45 (4 O) 3.72 0.29 0.06", "O 121 (In2Ga) 3.75 -0.04 0.30", "O 114 (InGa2) 3.76 0.82 0.16", "O 95 (GaZn2) 3.80 -0.02 0.30", "O 160 (In2Ga) 3.82 0.11 0.22", "O 118 (InGaZn) 3.85 -0.05 0.23"]}, "initial-state_shifts_in_r²SCAN_of_the_cell's_95_O_other_than_a_hydroxyl's": {"mean_change_from_the_perfect_film_of_the_11_within_4_Å_eV": 0.3, "greatest_eV": {"here": 0.82, "at_the_same_sites_in_the_perfect_film": 0.72}, "number_over_+0.8_eV": {"here": 2, "at_the_same_sites_in_the_perfect_film": 0}}, "rough_addition_to_the_shifts_beside_the_defect_if_it_were_alone,_with_no_background_or_free_carriers,_as_a_point_charge_in_the_film's_calculated_static_permittivity_eV": 0.3, "mean_seconds_for_one_hole_on_16_vCPUs,_with_the_last_two_starting_from_r²SCAN's_orbitals": {"the start in PBEsol": 340, "r²SCAN": 602, "LAK": 657, "HSE06": 2448}, "run_times": ["r²SCAN ground state, with core levels and field gradients, in VASP, 2 runs (168 to 169 atoms): 858 to 868 s each on 16 vCPUs (AMD EPYC).", "single points with a core hole in r²SCAN, then LAK, then HSE06, in VASP, 2 runs (169 atoms): 3,767 to 4,328 s each on 16 vCPUs (AMD EPYC).", "LAK ground state, with core levels and field gradients, in VASP (169 atoms): 1,299 s on 16 vCPUs (AMD EPYC).", "HSE06 ground state, with core levels and field gradients, in VASP (169 atoms): 4,615 s on 16 vCPUs (AMD EPYC)."]}